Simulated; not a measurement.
{"formula": "GaP", "space_group": "F-43m", "property": "the electronic and static permittivities, Born charges and optical vibrations at Γ", "method": {"name": "the dielectric response, starting from the crystal as relaxed in r²SCAN+rVV10", "program": "our DFT code", "run_in": "r²SCAN+rVV10", "as_run": ["Our DFT code calculated the response to a field by perturbation theory in r²SCAN, and the vibrations at Γ from displacements in r²SCAN+rVV10, for the relaxed crystal."], "by_quantity": ["birefringence: r²SCAN, of the electrons alone, at long wavelengths; in size", "electronic permittivity: r²SCAN", "refractive index: r²SCAN, of the electrons alone, at long wavelengths"], "in_general": "Perturbation theory gives the electronic permittivity and, except in most magnets, the Born charges. Where it can't take the ground state's functional, another stands in. Harmonic vibrations give the ions' part. Against measurements, r²SCAN's electronic permittivity was typically 5% off (HSE06's 2%), at worst 31% high or 66% low, and the top frequency 3%. Across 120 crystals, r²SCAN's static permittivity was typically 4% off below 20, and 21% above. Our DFT code gives the electrons' response and force constants. A repeat uses VASP. Our own scripts take slopes where runs give only forces or Berry phases, impose symmetry and sum rules, find the modes, and apply Gonze and Lee's formulas."}, "notes": ["Our DFT code calculated the response to a field by perturbation theory in r²SCAN, and the vibrations at Γ from displacements in r²SCAN+rVV10, for the relaxed crystal."], "values": {"electronic_permittivity": "9.32 (in r²SCAN)", "static_permittivity": 11.3, "refractive_index": "3.053 (in r²SCAN)", "birefringence": "0 (in r²SCAN)", "lowest_optical_vibration_at_Γ_in_cm⁻¹": 363, "highest_vibration_at_Γ_without_the_longitudinal_shift_in_cm⁻¹": 363, "highest_vibration_at_Γ_with_the_longitudinal_shift_in_cm⁻¹": 400}, "structure": {"cell": {"a": 5.437}, "sites": [["Ga", "4a", 0, 0, 0], ["P", "4c", 0.25, 0.25, 0.25]], "relaxed_in": "r²SCAN+rVV10", "starting_structure": "a measured one from the Crystallography Open Database"}, "notes_on_the_results": {"notes": ["Electronic permittivity ε∞, with the ions held: 9.32. Well below the gap and above the vibrations, the mean gives a refractive index of 3.053.", "Born charges in e, as means over directions: Ga +2.14, P −2.14.", "Static permittivity, with the ions free and the cell held: 11.3. The ions' part comes from the vibration at 363 cm⁻¹, whose kinetic energy is 69% P and 31% Ga.", "Optical vibrations at Γ, without the longitudinal shift, in cm⁻¹: 363* (×3). Those marked * are infrared-active. With the field that a long polar wave brings, the highest frequency in any direction is 400 cm⁻¹."]}, "run_times": {"this_calculation": ["Our DFT code, r²SCAN+rVV10 finite-difference Γ-point phonons with their ground state (2 atoms, 7×7×7 k-mesh): 11 s on 4 vCPUs (Intel Xeon).", "Our DFT code, r²SCAN DFPT permittivity and Born charges with their ground state (2 atoms, 7×7×7 k-mesh, 8×8×8 k-mesh for the field's response in a reduced basis): 19 s on 4 vCPUs (Intel Xeon).", "Together these used 2.0 vCPU-minutes."]}}